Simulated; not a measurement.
{"formula": "PaC2", "space_group": "I4/mmm", "property": "surface energy and work function", "of": {"face": "(1 0 1)", "termination": "half a plane of Pa, with C at 1.21 Å beneath it as cut"}, "method": {"name": "r²SCAN on a slab", "program": "dft", "known_error": "In our r²SCAN tests, work functions were 0.2 eV too low on average and up to 0.7 (37 faces of 16 crystals), and five elements' mean surface energies within 21% of measurement; compounds' are untested."}, "notes": ["The slab has no spin, so any moment that Pa would take up at the face is left out.", "The surface stress is rough: in our test on one face of a metal, it went from 0.8 to 1.9 N/m with the mesh and the thickness.", "The cut leaves half of one plane on each side, and a face that ends in a whole plane can have very different values.", "The cut breaks 38.9 Pa–C (2.37 to 2.65 Å) and 15.6 Pa–Pa (3.62 Å) bonds per nm², for the two new faces together.", "The slab is bare and stoichiometric. A learned potential (PET-OMat) chose its cut and starting positions, from which r²SCAN relaxed it. A reconstruction may have been missed, and no other thickness was tried.", "The values leave out spin–orbit coupling.", "The remaining notes are on the crystal's structure and ground state.", "A real form can lie above another if it is made at high pressure or temperature. DFT can also misrank two forms, as r²SCAN puts rutile above anatase, and hcp Co above bcc.", "Few compounds of Pa have been made, so a missing competing phase is likelier than usual.", "DFT can miss strong correlation in the 5f bands of protactinium, so the real states at the Fermi level may be quite different."], "caution": "Some of these results are doubtful; see the notes after them.", "values": {"surface_energy_J_per_m2": 2.32, "work_function_eV": 1.72, "tensile_surface_stress_averaged_over_directions_N_per_m": -0.5, "outer_atoms_move_out_from_slab_middle_A": {"Pa": -0.37}}, "structure": {"cell": {"a": 3.623, "c": 6.096}, "sites": [["Pa", "2a", 0, 0, 0], ["C", "4e", 0, 0, 0.3884]], "relaxed_in": "r²SCAN", "starting_structure": "a calculated one from the Materials Project", "slab": {"atoms": 30, "thickness_A": 15.6, "surface_cell": {"a": 3.98, "b": 6.49, "gamma": 96.1}}}, "ground_state": {"method": "r²SCAN", "program": "dft", "energy_above_hull_meV_per_atom": 17, "magnetic_order": "none"}, "notes_on_the_results": {"notes": ["Relaxing moves C atoms by up to 1.3 Å, so the values are of a face that has rearranged, and may no longer end as it was cut.", "Another cut of this face gives 2.59 J/m², as the mean of its two sides.", "The remaining notes are on the crystal's structure and ground state.", "The crystal lies 17 meV per atom above another structure of this formula, one built by analogy with a form of ThC₂, in space group C2/c."]}, "run_times": {"this_property": ["The learned potential PET-OMat, first guess at the structure, which DFT may not use (3 atoms): 8 s on 4 vCPUs (AMD EPYC).", "The learned potential PET-OMat, screening and relaxations of candidate slabs, 3 runs (at most 112 atoms): from 28 s (1 face) to 3.7 min (13 faces) on 16 vCPUs (AMD EPYC), summing to 4.7 min.", "r²SCAN relaxation in a fixed cell, 4 runs (cell with vacuum): from 13 s (18 atoms, 100 k-points, 5 steps) to 1.8 min (30 atoms, 60 k-points, 14 steps) on 16 vCPUs, summing to 2.6 min.", "r²SCAN single point, 4 runs: from 9 s (18 atoms, 196 k-points, cell with vacuum) to 48 s (30 atoms, 126 k-points, cell with vacuum) on 16 vCPUs (AMD EPYC), summing to 89 s.", "r²SCAN single point, 4 runs: from 35 s (3 atoms, 5,096 k-points) to 84 s (3 atoms, 4,725 k-points) on 4 vCPUs (Intel Xeon), summing to 3.4 min.", "Together these used 2.6 vCPU-hours.", "These runs were for 4 cuts of its faces together."]}}